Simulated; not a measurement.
{"formula": "V4O7", "space_group": "P-1", "property": "relaxed structure and ground state", "method": {"name": "PBE", "program": "dft", "in_general": "The crystal is relaxed with density functional theory in a plane-wave PAW code, using PBE, a GGA functional, with spin. DFT starts from a learned potential's guess (PET-MAD or PET-OMat) where that lies near the starting structure, and from the starting structure too where the guess goes far. A few collinear magnetic orders are tried wherever a moment survives, and the relaxation keeps the starting symmetry unless such an order lowers it. All this is at 0 K, for perfectly ordered crystals, without zero-point energy, spin–orbit coupling, a Hubbard U or long-range dispersion forces.", "caveats": ["The ground state's runs didn't search the filling of the open d or f shell, so a state of lower energy, perhaps with a gap, may have been missed."]}, "structure": {"cell": {"a": 5.55, "b": 6.808, "c": 7.051, "alpha": 64.29, "beta": 70.5, "gamma": 75.02}, "sites": [["V", "2i", 0.1813, 0.1033, 0.2586], ["V", "2i", 0.1869, 0.0931, 0.7614], ["V", "2i", 0.282, 0.6287, 0.585], ["V", "2i", 0.2897, 0.6282, 0.0816], ["O", "2i", 0.0271, 0.1709, 0.0195], ["O", "2i", 0.0833, 0.3894, 0.2555], ["O", "2i", 0.1695, 0.7743, 0.2981], ["O", "2i", 0.205, 0.9472, 0.5647], ["O", "2i", 0.354, 0.3336, 0.5926], ["O", "2i", 0.4017, 0.5332, 0.839], ["O", "2i", 0.4721, 0.8977, 0.8603]], "relaxed_in": "PBE", "starting_structure": "a measured one from the Crystallography Open Database", "before_relaxation": {"space_group": "P-1", "cell": {"a": 5.514, "b": 6.797, "c": 7.004, "alpha": 63.97, "beta": 70.7, "gamma": 75.46}, "sites": [["V", "2i", 0.1816, 0.0997, 0.2593], ["V", "2i", 0.1856, 0.104, 0.7573], ["V", "2i", 0.2655, 0.6385, 0.5852], ["V", "2i", 0.296, 0.6242, 0.0789], ["O", "2i", 0.0247, 0.1714, 0.0194], ["O", "2i", 0.092, 0.4056, 0.254], ["O", "2i", 0.1695, 0.7746, 0.2974], ["O", "2i", 0.2045, 0.95, 0.5675], ["O", "2i", 0.3571, 0.328, 0.5918], ["O", "2i", 0.3945, 0.5276, 0.8405], ["O", "2i", 0.4582, 0.8896, 0.8714]]}}, "values": {"volume_Å3_per_atom": 10.19, "density_g_per_cm3": 4.68, "formation_energy_eV_per_atom": -2.335, "band_gap_eV": 0.0, "magnetic_order": "ferromagnetic", "net_spin_moment_μB_per_formula_unit": 6.0, "largest_atomic_spin_moment_μB": 1.26}, "measured": ["Measured at an unlisted temperature: a = 5.514 Å, b = 6.797 Å, c = 7.004 Å, α = 63.97°, β = 70.70° and γ = 75.46° (Marezio et al., Journal of Solid State Chemistry 6, 419, 1973; COD 1528718). The relaxed volume is 1.5% larger. In the measured cell, the relaxed fractional coordinates put every atom within 0.13 Å of its measured place."], "notes_on_the_results": {"notes": ["Relaxed V₄O₇: space group P-1, 22 atoms in the primitive cell, 10.19 Å³ per atom, 4.68 g/cm³", "Neighbours: V1, V2, V3 and V4 have 6 O at 1.82 to 2.15 Å [VO₆ octahedron, uneven bonds, angles 77 to 106°]. O1 and O4 have 4 V at 1.97 to 2.12 Å. O2, O5, O6 and O7 have 3 V at 1.82 to 2.06 Å. O3 has 4 V at 2.01 to 2.15 Å. The shortest V–V distance is 2.77 Å.", "Formation energy: −2.335 eV per atom, from bcc V (space group Im-3m) and O₂ molecules.", "Magnetism: ferromagnetic, with a net moment of 6.00 μB per formula unit (μ₀M = 0.624 T). The moments within atomic spheres, whose radii are about 0.4 of each atom's shortest bond and so grow with it, are V1 1.07, V2 1.10, V3 1.26, V4 1.20, O2 −0.07, O5 −0.07, O6 −0.07, O7 −0.07 μB.", "This is the lowest state found from 45 collinear starts. On the structure relaxed from parallel spins, rougher runs with fewer k-points give the states these energies in meV per V, by the share of pairs that are opposed: parallel, 0; none of V4–V4 at 2.77 Å, none of V1–V2 at 2.78 Å, all of V3–V3 at 2.84 Å, none of V1–V3 at 2.93 Å, none of V1–V2 at 3.39 Å, none of V2–V3 at 3.43 Å and none of V3–V4 at 3.51 Å, +29; none of V4–V4 at 2.77 Å, all of V1–V2 at 2.78 Å, none of V3–V3 at 2.84 Å, all of V1–V3 at 2.93 Å, none of V1–V2 at 3.39 Å, none of V2–V3 at 3.43 Å and none of V3–V4 at 3.51 Å, +30; all of V4–V4 at 2.77 Å, none of V1–V2 at 2.78 Å, none of V3–V3 at 2.84 Å, none of V1–V3 at 2.93 Å, none of V1–V2 at 3.39 Å, none of V2–V3 at 3.43 Å and half of V3–V4 at 3.51 Å, +46. With each relaxed and with the full k-points, the best other state of short period lies 24 meV per V higher. An order that turns over less often, as with two layers up and two down, or unevenly, as with one spin in four, lies closer to parallel spins, at +19.0 meV per V with the full k-points, but isn't counted as the best other state. The list leaves out further states, from +38 up.", "Band gap (PBE): none, so it is a metal. The density of states at the Fermi level, averaged over about 0.1 eV, is 0.49 per eV per atom. Its spin polarisation is 100%, in favour of the majority spin. It is a half-metal: the minority spin has a gap of 2.96 eV, with the Fermi level 2.70 eV above the gap's lower edge."]}, "run_times": {"this_calculation": ["The learned potential PET-OMat, first guess at the structure, which DFT may not use (22 atoms): 8 s on 4 vCPUs (Intel Xeon).", "PBE single point, 2 runs (22 atoms): 10 s (96 k-points, light settings) and 33 s (48 k-points, spin-polarised) on 4 vCPUs (AMD EPYC).", "PBE single point, 53 runs (spin-polarised): from 8 s (22 atoms, 96 k-points, light settings) to 7.7 min (44 atoms, 48 k-points, light settings) on 16 vCPUs, summing to 55 min.", "PBE relaxation, 6 runs (spin-polarised): from 5.4 min (22 atoms, 175 k-points, 9 steps) to 34 min (44 atoms, 100 k-points, 15 steps) on 16 vCPUs, summing to 78 min.", "PBE single point with band energies, 4 runs (22 atoms, 512 k-points, spin-polarised): from 58 s (bands at 15 k-points) to 1.8 min (bands at 268 k-points) on 16 vCPUs (AMD EPYC), summing to 5.6 min.", "Together these used 37 vCPU-hours."]}}